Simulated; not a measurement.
{"formula": "Ca3Zn3Te2O12", "space_group": "Ia-3d", "property": "point defect", "of": {"defect": "Sb on Te's site"}, "method": {"name": "HSE06 supercell at one k-point, with the atoms held where r²SCAN left them after a search in PBEsol, and corrected for its size", "program": "VASP 6.6.1, with our DFT code for the band gap and the permittivities, and pydefect 0.10.1 for the correction", "known_error": "Only two deep acceptors' levels were checked, which were 0.06 and 0.13 eV deeper than measured; it binds localised holes less deeply than our study in r²SCAN, by up to 2 eV in the widest gaps."}, "notes": ["Charges from +1 to −1 were calculated, in a supercell of 80 atoms whose images lie 10.9 Å apart. There, at one mean-value k-point, away from Γ, VASP relaxed twelve defect structures with PBEsol, and then, with r²SCAN, the best at each charge that the defect held. A relaxation stops, often at its first step in the second functional, once it is predicted to gain under 4 meV more in the first or 8 meV in the second, and that gain is counted. One that runs out of steps may have up to 50 meV left. The size correction (after Kumagai and Oba) uses a static permittivity of 10.1.", "VASP then ran HSE06 on four of the defect's structures and on the perfect cell, with the atoms held. Those are the states that were stable in r²SCAN or might become so, and the hybrid hasn't tested any other charge. The valence-band top is the perfect cell's highest level, moved by r²SCAN's step from its k-point to the true top, and the gap of 4.2 eV is HSE06's by our DFT code. These values leave out spin–orbit coupling, which hardly changes the ground state's gap.", "This Sb has no valence electron left to give once the defect's charge is −1, so at +1 the further holes are on the host's atoms. Only the nearest neighbours are listed, so longer bonds may be left out.", "The remaining notes are on the crystal's structure and ground state.", "The gap in r²SCAN is typically 20 to 30% too narrow, by our tests."], "caution": "Some of these results are doubtful; see the notes after them.", "values": {"host_band_gap_eV": 4.23, "stable_charges": [1, 0, -1], "further_charges_may_be_stable": true, "transition_levels": [{"charges": "+1/0", "above_valence_band_eV": 0.37, "below_conduction_band_eV": 3.86}, {"charges": "0/-1", "above_valence_band_eV": 0.78, "below_conduction_band_eV": 3.45}]}, "structure": {"cell": {"a": 12.575}, "sites": [["Ca", "24c", 0.125, 0, 0.25], ["Zn", "24d", 0.375, 0, 0.25], ["Te", "16a", 0, 0, 0], ["O", "96h", 0.0268, 0.0499, 0.6429]], "relaxed_in": "r²SCAN", "starting_structure": "a measured one from the Crystallography Open Database"}, "ground_state": {"method": "r²SCAN", "program": "our DFT code", "energy_above_hull_meV_per_atom": 0, "magnetic_order": "none"}, "notes_on_the_results": {"notes": ["As the Fermi level rises through the gap, the defect's charge goes from +1 to 0, then −1. (+1/0) lies 0.37 eV above the valence-band top and 3.86 eV below the conduction-band bottom. (0/−1) lies 0.78 eV above the valence-band top and 3.45 eV below the conduction-band bottom.", "Counting from the valence-band top, the study from r²SCAN's energies, in the same gap, has (0/−1) at 1.19 eV. That study's energy at a charge of 0 isn't plain r²SCAN's, whose self-interaction tends to spread a carrier. The trapped hole's energy is taken from its orbital, as calculated in the same structure without that carrier.", "At a charge of −1, it has 6 O at 1.99 Å, where Te had 6 O at 1.93 Å. At a charge of 0, with one unpaired electron and 70% of the atoms' spin on one O, it has 6 O at 1.95 to 2.08 Å, where Te had 6 O at 1.93 Å. At a charge of +1, it has 6 O at 1.91 to 2.14 Å, where Te had 6 O at 1.93 Å, and lies 0.3 Å off the site, and one O atom has moved 0.9 Å off its site, and two O have formed a bond of 1.58 Å.", "At a charge of +1, HSE06 leaves a force of 0.8 eV/Å, net of any in the perfect cell, on an atom, so that state might gain up to some tenths of an eV by relaxing. With self-interaction taken out, the study in r²SCAN traps a hole 1.19 eV from the valence-band top, at a charge of 0. Methods can differ by half an eV or more on such a carrier, even on one structure.", "No starting structure put a second hole into the first one's distortion, so a state with two may lie lower than any here, which would deepen its level or add one.", "In the study in r²SCAN, the last hole at a charge of +1 is bound hardly more deeply, if at all, than one that traps itself in the perfect crystal, which gains 0.45 eV with its self-interaction avoided. So it may belong or pass to the host, and that charge may not be stable. HSE06 often makes so wide a gap too narrow, by a few tenths of an eV or, in the widest, by over 2 eV, so levels may lie further from one edge or both than is given, and one just inside the true gap may be missed."]}, "run_times": {"this_property": ["Our DFT code, r²SCAN single point (80 atoms, 3×3×3 k-mesh): 11 s on 16 vCPUs (AMD EPYC).", "Our DFT code, HSE06 single point (80 atoms, 2×2×2 k-mesh): 2.8 min on 32 vCPUs (AMD EPYC).", "Our DFT code, r²SCAN single point with band energies (80 atoms, 3×3×3 k-mesh, bands at 4 k-points): 17 s on 16 vCPUs (AMD EPYC).", "Our DFT code, r²SCAN DFPT Γ-point phonons, permittivity and Born charges with their ground state (80 atoms, 3×3×3 k-mesh, further k-points of its own for the field's response): 24 min on 16 vCPUs (Intel Xeon).", "pydefect, finite-size charge corrections, 20 runs: 2 to 3 s each on 4 vCPUs, summing to 46 s.", "Its runs, timed or not, include those on the perfect crystal, and the semilocal search for the defect's structures."]}}